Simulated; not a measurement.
{"formula": "NaSrTbCl6", "space_group": "P-31c", "property": "refractive index and optical absorption", "method": {"name": "r²SCAN+rVV10 by independent particles, moved to HSE06's gap, without excitons, local fields, phonons or spin–orbit coupling", "program": "our DFT code", "known_error": "We have no test with 4f electrons held in the core, and in our tests on 54 other crystals with direct gaps over 1.2 eV, it missed the refractive index measured below the gap by 3% on average."}, "notes": ["The 4f electrons of Tb are held in the core, so every transition from or to them is missing, and the real crystal can absorb light below these onsets.", "The onsets rest on HSE06's gap, which is too narrow in such halides, and leave out excitons, which lower a real edge and so take back part of that error. In our tests on five, that gap lay from 1.5 eV under the measured edge of absorption to 0.3 above it.", "The remaining notes are on the crystal's structure and ground state.", "Tb is calculated as trivalent, with its 4f electrons held in the core, so their moment and levels are left out. Its PAW file is pslibrary's, regenerated with an added f projector that was set by agreement with VASP.", "The gap in r²SCAN+rVV10 is usually too narrow, but the 4f levels that are left out, above all Pr's and Tb's, can really lie inside a wide gap, and make the real one narrower still."], "structure": {"cell": {"a": 6.893, "c": 12.424}, "sites": [["Na", "2c", "1/3", "2/3", 0.25], ["Sr", "2b", 0, 0, 0], ["Tb", "2d", "2/3", "1/3", 0.25], ["Cl", "12i", 0.0114, 0.3555, 0.6291]], "relaxed_in": "r²SCAN+rVV10", "starting_structure": "a calculated one from the Alexandria database"}, "values": {"refractive_index_at_long_wavelengths": 1.67, "electronic_permittivity": 2.8, "refractive_index_at_589_nm": 1.7, "refractive_index_at_589_nm_by_polarisation": {"across c": 1.7, "along c": 1.69}, "birefringence_at_long_wavelengths": 0.01, "birefringence_at_589_nm": 0.011, "abbe_number": 43, "onset_of_direct_absorption_at_1_per_μm_eV": 6.76, "onset_above_band_gap_eV": 0.19, "onset_of_direct_absorption_at_10_per_μm_eV": 6.84, "direct_absorption_at_589_nm_per_μm": 0, "efficiency_of_an_ideal_solar_cell_0.5_μm_thick_by_direct_absorption_percent": 0.0}, "ground_state": {"method": "r²SCAN+rVV10", "program": "our DFT code", "energy_above_hull_meV_per_atom": 30, "magnetic_order_without_4f_moments": "none"}, "notes_on_the_results": {"notes": ["Every transition is moved up by 0.91 eV, which makes the least direct gap 6.66 eV, as in HSE06. The band gap in HSE06 is 6.58 eV, and without phonons nothing is absorbed between the two.", "The transition across r²SCAN+rVV10's least direct gap, at M, is forbidden or nearly so: its Kane energy 2|p|²/m is under 0.01 eV. The first transition at that point whose mean Kane energy is 1 eV or more lies 0.62 eV higher.", "The polarisations' onsets lie close together: their spread, from where one reaches 1 per μm to where all do, is 0.01 eV.", "Up to 14 eV, the mean ε₂, smoothed by 0.1 eV, has peaks of 4.9 at 7.4 eV, 3.9 at 9.3 eV and 3.0 at 13.3 eV."]}, "run_times": {"this_property": ["Our DFT code, HSE06 single point with band energies (18 atoms, 12 k-points, bands at 2 k-points): 67 s on 16 vCPUs (Intel Xeon).", "Our DFT code, r²SCAN+rVV10 single point with independent-particle optics (18 atoms, 48 k-points, 190 bands, k·p interpolation between the k-points): 1.7 min on 4 vCPUs (Intel Xeon).", "Our DFT code, r²SCAN+rVV10 single point with independent-particle optics (18 atoms, 48 k-points, 1 k-point for the optics, 77 empty bands): 51 s on 4 vCPUs (Intel Xeon).", "Together these used 28 vCPU-minutes."]}}